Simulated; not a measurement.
{"formula": "Tl6TeO6", "space_group": "R-3", "property": "band gap under pressure", "method": {"name": "r²SCAN, from cells of slightly less and more volume with the shape and atoms relaxed, at 0 K", "program": "dft", "known_error": "In our tests of r²SCAN on nine mostly stiff crystals without moments, the gap's dE/d ln V was on average 1.0 eV from the measured one and its dE/dP 7 meV per GPa, though a soft crystal's error per GPa can be many times that."}, "notes": ["The slopes leave out spin–orbit coupling, which can change them.", "The remaining notes are on the crystal's structure and ground state.", "The gap in r²SCAN is typically 20 to 30% too narrow, by our tests."], "caution": "Some of these results are doubtful; see the notes after them.", "values": {"gap_slope_with_pressure_meV_per_GPa": -28.2, "gap_slope_with_log_volume_eV": 0.94, "least_direct_gap_slope_with_log_volume_eV": 0.88, "hydrostatic_bulk_modulus_GPa": 33.3}, "structure": {"cell": {"a": 9.647, "c": 9.426}, "sites": [["Tl", "18f", 0.0507, 0.2364, 0.6707], ["Te", "3a", 0, 0, 0], ["O", "18f", 0.1657, 0.1654, 0.8809]], "relaxed_in": "r²SCAN", "starting_structure": "a calculated one from the Materials Project"}, "ground_state": {"method": "r²SCAN", "program": "dft", "energy_above_hull_meV_per_atom": 0, "band_gap_eV": 2.13, "band_gap_with_spin_orbit_eV": 2.04, "magnetic_order": "none"}, "notes_on_the_results": {"notes": ["With 2% less and more volume (steps of 0.02 in ln V), and the shape and atoms relaxed, the pressure changes by +0.72 and −0.62 GPa, which is a bulk modulus of 33.3 GPa. Each 1% of volume changes a by 0.30% and c by 0.39%.", "The r²SCAN gap changes by −20 meV when squeezed and by +18 meV when stretched, so dE/d ln V is 0.94 eV and dE/dP is −28.2 meV per GPa.", "The least direct gap changes by −18 meV when squeezed and by +17 meV when stretched, so its dE/d ln V is 0.88 eV and its dE/dP is −26.4 meV per GPa.", "A slope of under 1 eV in the volume is within the method's error, so even its sign is unsure.", "The remaining notes are on the crystal's structure and ground state.", "The crystal's relaxation moved far from the starting structure."]}, "run_times": {"this_property": ["r²SCAN relaxation in a fixed cell, 5 runs (13 atoms, 160 k-points): from 7 s (1 step) to 17 s (4 steps) on 16 vCPUs (AMD EPYC), summing to 61 s.", "r²SCAN single point with band energies, 3 runs (13 atoms, 54 k-points, bands at 43 k-points): 14 to 15 s each on 4 vCPUs (AMD EPYC), summing to 44 s.", "Together these used 19 vCPU-minutes."]}}